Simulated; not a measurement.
{"formula": "BaLuAgSe3", "space_group": "Cmcm", "property": "refractive index and optical absorption", "method": {"name": "r²SCAN+rVV10 by independent particles, moved to HSE06's gap, without excitons, local fields, phonons or spin–orbit coupling", "program": "dft", "known_error": "In our tests on 54 crystals with direct gaps over 1.2 eV, it missed the refractive index measured below the gap by 3% on average, while Abbe numbers were about a quarter too high, and absorption near the edge was often only half the measured."}, "notes": ["The onsets share the error of HSE06's gap. In our tests on 80 compounds of Cu or Ag, HSE06 missed the measured gap by 0.35 eV on average, and was usually too narrow.", "Coordinates of k are in the reciprocal axes of the conventional cell.", "The remaining notes are on the crystal's structure and ground state.", "r²SCAN+rVV10 puts Cu's and Ag's filled d levels too high, so such a compound's gap is typically 0.6 to 1.1 eV too narrow, and can close."], "caution": "Some of these results are doubtful; see the notes after them.", "values": {"refractive_index_at_long_wavelengths": 2.57, "electronic_permittivity": 6.62, "refractive_index_at_589_nm": 2.76, "refractive_index_at_589_nm_by_polarisation": {"along a": 2.8, "along b": 2.71, "along c": 2.77}, "birefringence_at_long_wavelengths": 0.054, "birefringence_at_589_nm": 0.086, "abbe_number": null, "onset_of_direct_absorption_at_1_per_μm_eV": 2.53, "onset_above_band_gap_eV": 0.48, "onset_of_direct_absorption_at_10_per_μm_eV": 3.7, "direct_absorption_at_589_nm_per_μm": 0, "efficiency_of_an_ideal_solar_cell_0.5_μm_thick_by_direct_absorption_percent": 8.9}, "structure": {"cell": {"a": 4.207, "b": 14.047, "c": 10.558}, "sites": [["Ag", "4c", 0, 0.4665, 0.25], ["Ba", "4c", 0, 0.7508, 0.25], ["Lu", "4a", 0, 0, 0], ["Se", "4c", 0, 0.0773, 0.25], ["Se", "8f", 0, 0.3647, 0.0452]], "relaxed_in": "r²SCAN+rVV10", "starting_structure": "a calculated one, made by putting other elements into a structure from the Materials Project or the Crystallography Open Database and relaxing it with the learned potential PET-OMat"}, "ground_state": {"method": "r²SCAN+rVV10", "program": "dft", "energy_above_hull_meV_per_atom": 0, "magnetic_order": "none"}, "notes_on_the_results": {"notes": ["Every transition is moved up by 0.49 eV, which makes the least direct gap 2.38 eV, as in HSE06. The band gap in HSE06 is 2.05 eV, and without phonons nothing is absorbed between the two.", "The transition across r²SCAN+rVV10's least direct gap, at the zone-boundary point k = (0, 1, 0), is weak: its Kane energy 2|p|²/m is 0.13 eV, as a mean over polarisations (0.07 along a, 0.00 along b and 0.32 along c). That is summed over the 2 transitions within about 0.03 eV of the lowest. The first transition at that point whose mean Kane energy is 1 eV or more lies 1.52 eV higher.", "Some polarisation reaches 1 per μm at 2.43 eV, and at 3.21 eV all of them do, a spread of 0.77 eV. By axis, it is first reached at 2.43 eV along a, 2.96 eV along b and 3.21 eV along c.", "Up to 9 eV, the mean ε₂, smoothed by 0.1 eV, has a peak of 13 at 4.5 eV.", "The mean index rises by 0.1810 from 656 to 486 nm, for an Abbe number of 9.7, which doesn't count, since the crystal absorbs at or near those wavelengths.", "Sunlight (AM1.5G) offers 13.4 mA/cm² above the band gap of 2.05 eV, of which a film 500 nm thick on a mirror, with no reflection at its front, absorbs 5.6 by direct transitions. With only the radiative loss of a perfect absorber with that gap, a film's efficiency would be 8.9%. With so indirect a gap a real film also absorbs with a phonon's help, as silicon does, and could be far more efficient.", "Spin–orbit coupling, which is left out, narrows the band gap by 0.09 eV, and may move the onsets by as much."]}, "run_times": {"this_property": ["HSE06 single point (12 atoms, 48 k-points): 23 s on 16 vCPUs (AMD EPYC).", "r²SCAN+rVV10 single point with independent-particle optics (12 atoms, 81 k-points, 179 bands, k·p interpolation between the k-points): 72 s on 4 vCPUs (AMD EPYC).", "r²SCAN+rVV10 single point with independent-particle optics (12 atoms, 81 k-points, 1 k-point for the optics, 42 empty bands): 31 s on 4 vCPUs (AMD EPYC).", "Together these used 13 vCPU-minutes."]}}